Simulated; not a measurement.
{"formula": "Pd2OF3", "space_group": "Pm", "property": "electric field gradients and quadrupole couplings", "method": {"name": "r²SCAN", "program": "dft", "known_error": "In our tests on 74 crystals, none a known magnet or with a U, 83 quadrupole couplings lay typically 10% from the measured ones, but small ones can be far off, and in four salts with nearly degenerate d orbitals Fe's Mössbauer splittings were mostly 1.6 to 3 times too large."}, "notes": ["The gradients are for atoms at rest. Vzz is the tensor's principal value of largest size. A coupling is the size of eQVzz/h, for the isotope's tabulated quadrupole moment Q (Stone, IAEA, INDC(NDS)-0833, 2021). A site's number counts its element's sites in the structure's order.", "The gradients are those of the magnetic state, whose order, uneven filling of the orbitals or slight distortion can give a site a gradient or an asymmetry that the structure's symmetry forbids. Where it makes a site's atoms differ, the largest is given. An NQR line leaves out the hyperfine field of that order, which would split it.", "The remaining notes are on the crystal's structure and ground state.", "Without a U, r²SCAN can turn an insulating oxide or halide with moments into a metal.", "r²SCAN can give a metal moments that are too large, or that the real one lacks, and can choose the wrong order."], "caution": "Some of these results are doubtful; see the notes after them.", "values": {"sites": {"Pd1": {"Vzz_1e21_V_per_m2": null}, "Pd2": {"Vzz_1e21_V_per_m2": null}, "O": {"Vzz_1e21_V_per_m2": -14.6, "asymmetry": 0.15, "Vzz_axis": "at 81° to its shortest bond (to Pd)", "isotope": "17O", "quadrupole_coupling_size_MHz": 9.07, "highest_NQR_line_MHz": 2.71}, "F1": {"Vzz_1e21_V_per_m2": -12.5, "asymmetry": 0.46}, "F2": {"Vzz_1e21_V_per_m2": -12.4, "asymmetry": 0.68}, "F3": {"Vzz_1e21_V_per_m2": -12.6, "asymmetry": 0.84}}}, "structure": {"cell": {"a": 4.905, "b": 3.14, "c": 5.038, "beta": 95.04}, "sites": [["Pd", "1a", 0, 0, 0], ["Pd", "1b", 0.4685, 0.5, 0.4703], ["O", "1a", 0.2393, 0, 0.3447], ["F", "1a", 0.713, 0, 0.6449], ["F", "1b", 0.2241, 0.5, 0.8239], ["F", "1b", 0.7553, 0.5, 0.1593]], "relaxed_in": "r²SCAN", "starting_structure": "a calculated one from the Open Quantum Materials Database"}, "ground_state": {"method": "r²SCAN", "program": "dft", "energy_above_hull_meV_per_atom": 72, "magnetic_order": "antiferromagnetic"}, "notes_on_the_results": {"notes": ["In 10²¹ V/m², Vzz comes out as +3.33 (asymmetry 0.83) at Pd1 and −8.79 (asymmetry 0.31) at Pd2. That isn't given as a value, since it's what is left of large parts that cancel, on which our codes have disagreed.", "By Löwdin's projections, O's p orbital along the axis of Vzz holds 1.82 electrons, and the two across it 1.48 each on average. These counts move charge from anions to cations, so they compare only between sites with like neighbours, and to about 0.03 electron. In our tests such counts followed large changes of a gradient, but not always those of about 10%.", "At F1, F2 and F3, a coarser mesh of k-points may change the gradient by up to a quarter, or by 0.04 × 10²¹ V/m² where it is small.", "Where the asymmetry is near 1, Vzz's sign and axis say little."]}, "run_times": {"this_property": ["r²SCAN single point with electric field gradients, 2 runs (12 atoms, spin-polarised): 38 s (550 k-points) and 76 s (1,176 k-points) on 16 vCPUs (AMD EPYC).", "r²SCAN single point (12 atoms, 550 k-points, spin-polarised): 50 s on 16 vCPUs (AMD EPYC).", "Together these used 44 vCPU-minutes."]}}